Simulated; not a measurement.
{"formula": "La9YSn2", "space_group": "P4/mmm", "property": "magnetic ground state among collinear orders", "method": {"name": "r²SCAN", "program": "dft", "known_error": "On metals with no moment on V to Ni or in an f shell in our tests, it told rightly whether a magnet has a net moment or is an antiferromagnet in 4 of 7, gave moments to 7 of 18 that have no magnetic order, and made weak magnets' moments several times too large. Its competing phases and elements may have used any of our builds. Put on one zero, their energies agreed within 0.13 meV per atom in nine of ten, but about one magnetic run in fifty ended in another state."}, "notes": ["The moments are spins alone, and a site's is that within a sphere whose radius is about 0.4 of its atom's shortest bond.", "A label such as La3 counts that element's sites, in the structure's order.", "The values with spin–orbit coupling rest on a further run, with no atom moved and the spins started along c. All the others leave it out."], "caution": "Some of these results are doubtful; see the notes after them.", "values": {"magnetic_order": "antiferromagnetic", "kind_of_order_is_decided_in_this_method": true, "net_moment_μB_per_formula_unit": 0.0, "site_moments_μB": {"La3": [0.29, -0.29]}, "with_spin_orbit": {"sizes_of_spin_moments_μB": {"La": {"from": 0.0, "to": 0.28}}}, "without_it_on_the_same_k_points": {"sizes_of_spin_moments_μB": {"La": {"from": 0.0, "to": 0.28}}}, "list_of_orders": [{"order": "the ground state's order (spins opposed in none of the La3–La3 pairs at 5.03 Å, all at 5.07 Å and all at 10.66 Å)", "energy_meV_per_magnetic_atom": -49}, {"order": "spins opposed in none of the La3–La3 pairs at 5.03 Å, none at 5.07 Å and all at 10.66 Å", "energy_meV_per_magnetic_atom": -19.5}, {"order": "spins opposed in all of the La3–La3 pairs at 5.03 Å, none at 5.07 Å and all at 10.66 Å", "energy_meV_per_magnetic_atom": -16.5}, {"order": "weak moments (0.1 μB on La)", "energy_meV_per_magnetic_atom": 0}]}, "structure": {"cell": {"a": 5.108, "c": 15.56}, "sites": [["La", "1a", 0, 0, 0], ["La", "2e", 0, 0.5, 0.5], ["La", "2g", 0, 0, 0.3404], ["La", "4i", 0, 0.5, 0.1767], ["Y", "1c", 0.5, 0.5, 0], ["Sn", "2h", 0.5, 0.5, 0.3394]], "relaxed_in": "r²SCAN", "starting_structure": "a calculated one from the Alexandria database"}, "ground_state": {"method": "r²SCAN", "program": "dft", "energy_above_hull_meV_per_atom": 35}, "notes_on_the_results": {"notes": ["By their coarse meshes of k-points, the list's energies can be several meV off.", "Spins are parallel out to 4.97 Å, and opposed in all of the La3–La3 pairs at 5.11 Å and in all at 7.12 Å. The spins form (111) layers 1.1 to 2.4 Å apart, two up and two down. DFT often gives a metal weak moments that the real one lacks, so this one's may not be real.", "This is the lowest state found from 14 collinear starts. The list's distances and energies, per magnetic atom, are from rougher runs with fewer k-points, on the structure relaxed from parallel spins. With the two compared states relaxed and with the full k-points, this state lies 59 meV per magnetic atom below the state without moments. The atoms that count as magnetic here are 2/9 of the La."]}}